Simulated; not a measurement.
{"formula": "Tm6ReO12", "space_group": "R-3", "property": "surface energy and band edges", "of": {"face": "(1 4 -5 0)", "termination": "Tm2O2 (out of Tm6ReO8), with 2 O at 0.42 Å, Tm4ReO6 (out of Tm6ReO8) at 1.83 Å and 2 O at 2.24 Å beneath it as cut"}, "method": {"name": "r²SCAN on a slab, with HSE06 for the band edges that are marked so", "program": "our DFT code", "known_error": "Magnets with a gap are untested, and on ten faces of other crystals ionisation energies were on average 0.8 eV too low in r²SCAN and 0.4 eV off in HSE06, and up to 1.7 and 1.1 too low."}, "notes": ["The slab was started in the crystal's magnetic order, and no other was tried at the face.", "The band edges are the crystal's own, and leave out the face's states in the gap.", "The moments are sizes, for each element's outermost atoms, however deep those lie. Each is within a sphere whose radius is about 0.4 of its atom's shortest bond, so a change in that bond at the face changes the value by that alone.", "The cut isn't flat, but goes round some atoms.", "The cut breaks 26.9 Tm–O (2.19 to 2.64 Å) bonds per nm², for the two new faces together.", "The slab's atoms weren't shaken in DFT, so any distortion that orders the orbitals at the face may have been missed. In our tests with a U on six faces whose ions have a choice of orbitals, shaking lowered two surface energies, by 12 and 23%.", "The band edges leave out the 4f levels of Tm, which may really lie in the gap and set the ionisation energy or the affinity.", "The slab is bare and stoichiometric. A learned potential (PET-OMat) chose its cut and starting positions, from which r²SCAN relaxed it, with its middle held. A reconstruction may have been missed.", "The values leave out spin–orbit coupling.", "The remaining notes are on the crystal's structure and ground state.", "Tm is calculated as trivalent, with its 4f electrons held in the core, so their moment and levels are left out. Its PAW file is pslibrary's, regenerated with an added f projector that was set by agreement with VASP.", "Tm's empty 4f level may really lie below the conduction band, and narrow the gap.", "The ground state's values with spin–orbit coupling are our DFT code's without it, plus the changes that VASP finds in r²SCAN, since our DFT code can't add it with our PAW files that hold 4f electrons in the core.", "The magnetic orders were compared without spin–orbit coupling, which is strong on Re, and can change which is lowest.", "r²SCAN can choose the wrong magnetic order, or give one to a crystal that really has none."], "caution": "The crystal's structure or ground state is in some doubt; see the notes after the results.", "values": {"surface_energy_J_per_m2": 1.63, "ionisation_energy_eV": 2.3, "electron_affinity_eV": 1.84, "ionisation_energy_hse06_eV": 3.18, "electron_affinity_hse06_eV": 1.55, "gap_at_face_eV": 0.15, "filled_surface_states_above_valence_top_eV": 0.3, "tensile_surface_stress_averaged_over_directions_N_per_m": 0.5, "outer_atoms_move_out_from_slab_middle_A": {"O": {"least": -0.03, "greatest": 0.14}, "Tm": {"least": -0.28, "greatest": -0.16}}, "moment_within_spheres_of_topmost_atoms_μB": {"Re": 0.28}, "their_moment_within_spheres_in_the_crystal_μB": {"Re": 0.46}}, "structure": {"cell": {"a": 9.605, "c": 9.116}, "sites": [["Tm", "18f", 0.0405, 0.2536, 0.6433], ["Re", "3a", 0, 0, 0], ["O", "18f", 0.0315, 0.2221, 0.3992], ["O", "18f", 0.0368, 0.1863, 0.8882]], "relaxed_in": "r²SCAN", "starting_structure": "a measured one from the Crystallography Open Database", "slab": {"atoms": 171, "thickness_A": 16.3, "surface_cell": {"a": 9.12, "b": 14.98, "gamma": 101.7}}}, "ground_state": {"method": "r²SCAN", "program": "our DFT code", "energy_above_hull_meV_per_atom": 0, "magnetic_order_without_4f_moments": "ferromagnetic", "kind_of_order_is_decided_in_this_method": false}, "notes_on_the_results": {"notes": ["Another cut of this face gives 1.49 J/m².", "The remaining notes are on the crystal's structure and ground state.", "The magnetic order is undecided, since the lowest states are too close to rank with confidence.", "Without a U, the gap in r²SCAN of a compound with moments on an open d shell can be several times too narrow."]}, "run_times": {"this_property": ["The learned potential PET-OMat, first guess at the structure, which DFT may not use (19 atoms): 8 s on 4 vCPUs (Intel Xeon).", "The learned potential PET-OMat, screening and relaxations of candidate slabs, 6 runs: from 11 s (at most 96 atoms) to 9.5 min (at most 96 atoms, 13 faces) on 16 vCPUs (AMD EPYC), summing to 17 min.", "Our DFT code, r²SCAN relaxation in a fixed cell, 15 runs (spin-polarised, cell with vacuum): from 2.1 min (76 atoms, 9 k-points, 10 steps) to 18 min (171 atoms, 8 k-points, 10 steps) on 16 vCPUs, summing to 2.2 h.", "Our DFT code, r²SCAN single point, 20 runs (spin-polarised): from 33 s (19 atoms, 190 k-points) to 17 min (171 atoms, 27 k-points, cell with vacuum) on 16 vCPUs (AMD EPYC), summing to 79 min.", "Our DFT code, r²SCAN single point with band energies, 6 runs (spin-polarised): from 10 s (19 atoms, 100 k-points, bands at 1 k-point) to 20 min (171 atoms, 24 k-points, bands at 14 k-points, cell with vacuum) on 16 vCPUs (AMD EPYC), summing to 61 min.", "Our DFT code, r²SCAN single point with band energies (19 atoms, 54 k-points, bands at 1 k-point, spin-polarised): 17 s on 4 vCPUs (AMD EPYC).", "Our DFT code, HSE06 single point with band energies (19 atoms, 54 k-points, bands at 1 k-point, spin-polarised): 3.1 min on 16 vCPUs (AMD EPYC).", "Our DFT code, HSE06 single point, unfinished (76 atoms, 9 k-points, spin-polarised, cell with vacuum): 5.0 h on 32 vCPUs (AMD EPYC).", "Our DFT code, HSE06 single point, 3 runs (114 atoms, spin-polarised, cell with vacuum): from 2.6 h (3 k-points) to 5.9 h (4 k-points) on 32 vCPUs (Intel Xeon), summing to 14 h.", "Our DFT code, HSE06 single point, out of memory (114 atoms, 4 k-points, spin-polarised, cell with vacuum): 14 s on 16 vCPUs (AMD EPYC).", "Together these used 689 vCPU-hours.", "These runs were for 5 cuts of its faces together."]}}